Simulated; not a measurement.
{"formula": "Tl2PbCeS4", "space_group": "P2/m", "property": "relaxed structure and formation energy", "method": {"name": "r²SCAN+rVV10", "program": "dft", "known_error": "On compounds with a large volume per atom in our tests, it missed measured formation enthalpies by 0.06 eV per atom and volumes by 1.7% on average. Its competing phases and elements may have used any of our builds. Put on one zero, their energies agreed within 0.13 meV per atom in nine of ten, but about one magnetic run in fifty ended in another state."}, "notes": ["A learned potential took the relaxation's first steps, and DFT finished it. No distortion of lower symmetry was looked for, except any that an order of spins or orbitals brings, so the crystal may be unstable against one.", "The values with spin–orbit coupling rest on a further run, with no atom moved. All the others leave it out. In our tests on four compounds of Pb, formation energies lay 0.12 eV per atom below measured enthalpies on average without the coupling, and 0.03 below with it.", "The hull is built from a list of measured and predicted phases of these elements, in the same method. Most of those were relaxed by a learned potential and then loosely by DFT, which in a few left the potential's cell as it was.", "Without spin–orbit coupling, which lowers free atoms of Tl, Pb, Bi and Po, the cohesive energy is too high.", "A label such as Tl1 counts that element's sites, in the structure's order.", "The formation energy is relative to hcp Tl, fcc Pb, fcc Ce and orthorhombic S₈.", "Our list of phases has no other structure of this formula, so none was compared.", "r²SCAN leaves the 4f electron of trivalent Ce at the Fermi level, which can make an insulator a metal. A partly filled 4f shell has several states in r²SCAN, and a calculation can end in one that is up to 0.1 eV per atom above the lowest.", "Its two gaps alone don't show whether spin–orbit coupling has inverted the bands.", "Without spin–orbit coupling, the gap in r²SCAN+rVV10 of a compound of Pb, Bi or Po can be far wider than the real one, as it is in PbTe and Bi₂Te₃.", "With spin–orbit coupling a gap in r²SCAN+rVV10 is usually too narrow, unless the bands are inverted, so it needn't be nearer the real one than the gap without."], "caution": "Some of these results are doubtful; see the notes after them.", "values": {"formation_energy_eV_per_atom": -1.106, "energy_above_hull_meV_per_atom": 20, "cohesive_energy_eV_per_atom": 4.16, "band_gap_eV": 0.25, "gap_is_direct": false, "least_direct_gap_eV": 0.31, "density_g_per_cm3": 6.72, "volume_Å3_per_atom": 27.33, "magnetic_order": "none", "formation_energy_with_spin_orbit_eV_per_atom": -1.039, "band_gap_with_spin_orbit_eV": 0.11, "least_direct_gap_with_spin_orbit_eV": 0.22, "dimensions_of_bonding": 3, "is_polar": false, "nearest_neighbours_Å": {"Ce–S": 2.69, "Pb–S": 2.93, "Tl–S": 3.12}, "neighbours": {"Tl1": "6 S (4 at 3.28 and 2 at 3.33 Å) [TlS₆ octahedron, angles 79 to 101°]", "Tl2": "6 S (2 at 3.12 and 4 at 3.14 Å) [TlS₆ octahedron, angles 77 to 103°]", "Pb": "6 S (2 at 2.93 and 4 at 2.94 Å) [PbS₆ octahedron, angles 82 to 98°]", "Ce": "6 S (2 at 2.69 and 4 at 2.78 Å) [CeS₆ octahedron, angles 83 to 97°]", "S1": "1 Ce at 2.69 Å, 2 Pb at 2.94 Å and 3 Tl (2 at 3.14 and 1 at 3.33 Å)", "S2": "2 Ce at 2.78 Å, 1 Pb at 2.93 Å and 3 Tl (1 at 3.12 and 2 at 3.28 Å)"}, "lowest_mixture_of_other_formulas": [{"formula": "Tl4CeS4", "space_group": "C2/m", "share_of_atoms": 0.54, "formation_energy_eV_per_atom": -1.008, "structure_is_from": "Alexandria"}, {"formula": "PbS", "space_group": "Fm-3m", "share_of_atoms": 0.25, "formation_energy_eV_per_atom": -0.671, "structure_is_from": "the Materials Project"}, {"formula": "Ce3S5", "space_group": "Pnma", "share_of_atoms": 0.12, "formation_energy_eV_per_atom": -2.321, "structure_is_by_analogy": true}, {"formula": "TlCe2S6", "space_group": "Immm", "share_of_atoms": 0.09, "formation_energy_eV_per_atom": -1.504, "structure_is_by_analogy": true}], "energy_above_that_mixture_meV_per_atom": 20}, "structure": {"cell": {"a": 7.221, "b": 4.153, "c": 7.664, "beta": 107.93}, "sites": [["Tl", "1a", 0, 0, 0], ["Tl", "1e", 0.5, 0.5, 0], ["Pb", "1f", 0, 0.5, 0.5], ["Ce", "1g", 0.5, 0, 0.5], ["S", "2m", 0.2622, 0, 0.7103], ["S", "2n", 0.2823, 0.5, 0.2946]], "relaxed_in": "r²SCAN+rVV10", "before_relaxation": {"source": "a calculated one from the Alexandria database", "space_group": "P2/m", "cell": {"a": 7.308, "b": 4.202, "c": 7.752, "beta": 107.97}, "sites": [["Tl", "1a", 0, 0, 0], ["Tl", "1e", 0.5, 0.5, 0], ["Pb", "1f", 0, 0.5, 0.5], ["Ce", "1g", 0.5, 0, 0.5], ["S", "2m", 0.2629, 0, 0.708], ["S", "2n", 0.2846, 0.5, 0.2976]]}}, "notes_on_the_results": {"notes": ["With a gap as narrow as this crystal's, r²SCAN+rVV10 can put the wrong valley lowest, as it does in Ge.", "Through its 6 S, Tl1 shares edges with 6 Tl, 4 Pb and 2 Ce, and corners with 6 Ce. Through its 6 S, Tl2 shares edges with 6 Tl, 2 Pb and 4 Ce, and corners with 6 Pb. Through its 6 S, Pb shares edges with 6 Tl, 2 Pb and 4 Ce, and corners with 6 Tl. Through its 6 S, Ce shares edges with 6 Tl, 4 Pb and 2 Ce, and corners with 6 Tl.", "No moments survive from a start with parallel spins.", "The band gap is indirect, from Γ to the zone-boundary point k = (0, 0.5, 0). The least direct gap lies at Γ. Here k is in the reciprocal axes of the conventional cell.", "Its Ce comes out tetravalent, with no moment, which is doubtful in a compound without N, O, F or Cl: in our tests Ce was trivalent in all 30 such compounds that had a gap and a measured structure, though most of their formulas ask for that. So the real crystal, if it exists, may have moments on Ce, and then a narrower gap or none, whatever the method's usual error."]}, "run_times": {"relaxation_and_ground_state": ["The learned potential PET-MAD, first guess at the structure, which DFT may not use (8 atoms): 11 s on 4 vCPUs (AMD EPYC).", "r²SCAN+rVV10 single point, 4 runs (8 atoms): from 6 s (54 k-points) to 22 s (48 k-points, spin-polarised) on 4 vCPUs (Intel Xeon), summing to 50 s.", "r²SCAN+rVV10 single point (8 atoms, 256 k-points): 8 s on 16 vCPUs (Intel Xeon).", "r²SCAN+rVV10 relaxation, 2 runs (8 atoms): 6 s (80 k-points, 7 steps) and 12 s (168 k-points, 3 steps) on 16 vCPUs.", "r²SCAN+rVV10 single point with band energies (8 atoms, 96 k-points, bands at 181 k-points): 7 s on 16 vCPUs (AMD EPYC).", "r²SCAN+rVV10 single point with band energies (8 atoms, 96 k-points, bands at 39 k-points): 20 s on 4 vCPUs (Intel Xeon).", "r²SCAN+rVV10+SOC single point with band energies, 2 runs (8 atoms, 54 k-points): 7 s (bands at 12 k-points) and 11 s (with a search for the band edges over many further k-points) on 16 vCPUs (Intel Xeon).", "Together these used 19 vCPU-minutes."]}}